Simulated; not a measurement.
{"property": "adsorption energy", "adsorbate": "ZrCl4", "adsorbate_name": "zirconium tetrachloride", "adsorbate_formula": "Cl4Zr", "surface": "bare β-Mo₂N(001)", "series": ["Adsorption of the compounds MCl4 on bare β-Mo₂N(001), changing the central atom M", "Adsorption of ZrCl4 on the bare (100) faces of cubic nitrides and carbides, changing the compound"], "definition": "The energy of the slab with one adsorbate, less those of the relaxed clean slab and the free adsorbate, so that a negative one means binding. It has no zero-point, thermal or spin–orbit term.", "method": "Plane-wave PAW DFT, with a dipole correction and Gaussian smearing of 0.2 eV, extrapolated to none. r²SCAN+rVV10 relaxed the slabs at a cutoff of 570 eV with a shifted 2×2 mesh, and their energies are single points with a Γ-centred 3×3 mesh. rev-vdW-DF2 and vdW-DF2 each relaxed the lowest structure and its references again, with no search of its own (so a looser form may be lower in it) and with the slab scaled to its own lattice, at 510 eV (570 for vdW-DF2). The free adsorbate is in a box, at Γ with 0.01 eV of smearing. The DFT code's cutoffs are the middle of a smooth edge, and its single points have its search for lower electronic states. The slab's runs have no spin, though r²SCAN+rVV10 would lower the clean one's free energy at this smearing by 0.04 eV by making it magnetic, which is probably an artefact.", "slab": "The slab was cut from the bulk crystal, with 4 atomic layers. The lowest 2 are held at the bulk's places. The best arrangements from annealing with the learned potential PET-MAD-S were at most 0.01 eV lower in DFT. Its cell has 64 Mo and 32 N, and one adsorbate on one side, which is 0.69 per nm².", "search": "The learned potential PET-MAD with D3 and another learned potential proposed poses from 208 starts and 48 further moves. DFT took a few steps in 8 trials, and went on to relax 3. The search was for the whole molecule, and didn't look for its reactions, whose products may lie much lower. Starts were put in contact, so a barrier may lie between the gas and a structure here.", "known_errors": "Against 5 measured energies of small molecules on RuO₂, IrO₂ and TiN, r²SCAN+rVV10 failed our check. It missed them by 0.47 eV on average (41% of their mean), mostly binding too strongly. The other methods' errors in the energies were 31% in rev-vdW-DF2, 17% in vdW-DF2 and 36% in RPBE. None of those adsorbates had Cl or Zr. Against the RPA on its own structures, on Cu, Ru, Mo and TiN, r²SCAN+rVV10 bound molecules more strongly by 0.42 eV on average (44%, in 38 cases), and atoms and radicals by 0.45 eV (12%, in 17). rev-vdW-DF2 did so by 21% and 13%. In 70 random cases, two searches that were at least as thorough as this one differed by over 0.05 eV in five (by up to 1.2 eV, or about 50%), and in a sixth only one of them found a minimum with the molecule whole. So a lower structure is missed in a few per cent or more. In 25 cases, 1.3 to 2 times the area moved the energy by 0.02 eV on average (1%), and 0.19 at most. On ten metallic faces two more held layers moved CO's and O's energies by 0.06 eV on average (2%), and by 0.13 at most.", "notes": ["The energies here count from a higher, metastable form."], "adsorption_energy_eV": {"r²SCAN+rVV10": -4.34, "rev-vdW-DF2": -3.86, "vdW-DF2": -2.8}, "agreement": "The 3 functionals agree on the sign. They span 1.54 eV, or 35% of r²SCAN+rVV10's value.", "log10_of_the_desorption_rate_per_s": {"about": "Only an estimate, which takes the binding energy for the barrier. Its prefactor of 1e16 per second is assumed, and could be off by two or three powers of ten. Each 0.1 eV of error in the energy is about another, and r²SCAN+rVV10 mostly binds too strongly, so the true rate is probably higher, and may lie outside the range. A reaction may come first.", "150 °C": {"r²SCAN+rVV10": -36, "range_over_the_functionals": [-36, -17]}, "300 °C": {"r²SCAN+rVV10": -22, "range_over_the_functionals": [-22, -9]}}, "in_r²SCAN+rVV10": {"geometry": {"about": "A bond here is a distance within 0.4 Å of the sum of two covalent radii, or 0.3 Å with H.", "binding": "Its Zr is bonded to 4 Mo of the surface; 4 of its Cl are each bonded to 1 Mo of the surface.", "bonds_to_the_surface": {"adsorbate Zr (which had bonds to 4 Cl) to surface Mo (which had 3 N among its neighbours)": {"ang": [2.94, 2.94], "bond_index_ICOBI": [0.44, 0.44]}, "adsorbate Zr (which had bonds to 4 Cl) to surface Mo (which had 2 N among its neighbours)": {"ang": [3.02, 3.02], "bond_index_ICOBI": [0.38, 0.38]}, "adsorbate Cl (which had bonds to 1 Zr) to surface Mo (which had 3 N among its neighbours)": {"ang": [2.52, 2.52], "bond_index_ICOBI": [0.37, 0.37]}, "adsorbate Cl (which had bonds to 1 Zr) to surface Mo (which had 2 N among its neighbours)": {"ang": [2.53, 2.53], "bond_index_ICOBI": [0.34, 0.34]}}, "height_of_its_lowest_Zr_over_the_outermost_Mo_and_N_ang": 2.0, "its_most_changed_bonds_free_and_adsorbed_ang": {"Zr–Cl": [[2.323, 2.52], [2.324, 2.52], [2.323, 2.504], [2.323, 2.504]]}, "largest_move_in_the_slab_but_for_H_ang": {"N": 0.15}, "shortest_distance_to_its_periodic_images_ang": 8.51}, "parts_of_the_energy_eV": {"straining_the_slab": 0.55, "straining_the_adsorbate": 2.73, "joining_the_two_in_those_shapes": -7.62}, "rVV10's_term_within_the_whole_eV": -0.8, "bader_charges_e": {"net_on_the_adsorbate's_atoms": -0.86, "at_its_closest_bonds_before_and_after": {"adsorbate Zr (which had bonds to 4 Cl)": [2.35, 1.81], "surface Mo (which had 3 N among its neighbours)": [0.94, 0.92], "adsorbate Cl (which had bonds to 1 Zr)": [-0.59, -0.67], "surface Mo (which had 2 N among its neighbours)": [0.62, 0.7]}}, "dipole_of_the_free_adsorbate_debye": 0.01, "work_function_clean_and_covered_eV": [3.79, 4.03], "d_band_centre_of_the_clean_site_from_the_fermi_level_eV": {"Mo": -0.35}, "vibrations": {"about": "Harmonic and unscaled. The slab is fixed but for atoms bonded to the adsorbate (unless 6.5 or more times as heavy as their partner), so some modes are partly the slab's. The zero-point change is with all of it fixed. The adsorbed list has only modes with over 12% of their kinetic energy on the adsorbate. Modes against the surface are rough, and those under 100 cm⁻¹ aren't listed.", "free_per_cm": [425, 423, 422, 373, 105, 104, 104], "adsorbed_per_cm": [308, 307, 295, 273, 258, 246, 235, 219, 201, 183, 175, 167, 159, 157, 153, 146, 145, 139, 132, 126, 121], "change_of_zero_point_energy_on_adsorption_eV": 0.04}, "other_relaxed_structures": [{"binding": "Its Zr is bonded to 1 Mo of the surface; 4 of its Cl are each bonded to 1 Mo of the surface.", "closest_bonds": ["adsorbate Zr (which had bonds to 4 Cl) to surface Mo (which had 2 N among its neighbours), 2.52 Å", "adsorbate Cl (which had bonds to 1 Zr) to surface Mo (which had 3 N among its neighbours), 2.56 Å"], "energy_from_the_same_zero_eV": -3.87}], "structure": {"about": "In Å, from the slab's nearest atom, with z along the outward normal.", "cell_ang": [[12.014, 0.0, 0.0], [0.0, 12.014, 0.0], [0.0, 0.0, 27.0]], "adsorbate": ["Zr -1.48 1.48 2.07", "Cl -3.23 -0.27 2.43", "Cl 0.28 -0.28 2.49", "Cl 0.28 3.23 2.43", "Cl -3.23 3.23 2.49"], "nearest_atoms_of_the_slab": ["Mo 0.00 0.00 0.00", "Mo -2.96 2.96 0.00", "Mo -2.99 -0.03 -0.07", "Mo 0.03 2.99 -0.07", "N 1.61 1.47 0.12", "N -4.57 1.48 0.12", "N -1.47 -1.61 0.12", "N -1.48 4.57 0.12", "Mo 3.10 3.01 -0.07", "Mo -6.05 -0.06 -0.07", "Mo -3.01 -3.10 -0.07", "Mo 0.06 6.05 -0.07", "Mo 0.02 -3.04 -0.17", "Mo -2.98 6.00 -0.17", "Mo 3.04 -0.02 -0.17", "Mo -6.00 2.98 -0.17", "Mo -1.48 1.48 -1.80"]}}, "as_the_other_functionals_relaxed_it": {"rev-vdW-DF2": {"lattice_longer_by_percent": 0.3, "bond_from_its_Zr_to_Mo_ang": 2.96}, "vdW-DF2": {"lattice_longer_by_percent": 2.9, "bond_from_its_Zr_to_Mo_ang": 3.04}}, "orbital_levels_from_the_vacuum_eV": {"about": "An empty level within 1.2 eV of the vacuum is left out.", "r²SCAN+rVV10": {"free_adsorbate": {"highest_filled": -8.67, "lowest_empty": -3.37}}}, "runs_below": "They are those on the slab with its adsorbate, and any that ran out of memory. The references' had like inputs, and are left out with their warnings. The first steps were stopped after six on purpose, which the DFT code can call a failure.", "run_times": ["relaxations with a learned potential, and not DFT (101 atoms): 15 s on one shared H100.", "search for poses with the learned potential PET-MAD-S 1.6.0 and D3 (101 atoms): 814 s on 16 vCPUs (Intel Xeon).", "r²SCAN+rVV10 first steps from several poses in the DFT code, 2 runs (101 atoms): 963 to 1,951 s each on 8 vCPUs (AMD EPYC, Intel Xeon).", "r²SCAN+rVV10 relaxation (101 atoms): 456 s on 8 vCPUs (AMD EPYC).", "r²SCAN+rVV10 forces at displaced structures, for vibrations, in the DFT code (101 atoms): 4,480 s on 8 vCPUs (AMD EPYC).", "r²SCAN+rVV10 single point, 2 runs (101 atoms): 460 to 821 s each on 16 vCPUs (Intel Xeon).", "rev-vdW-DF2 relaxation (101 atoms): 163 s on 8 vCPUs (AMD EPYC).", "rev-vdW-DF2 single point (101 atoms): 89 s on 16 vCPUs (Intel Xeon).", "vdW-DF2 relaxation (101 atoms): 193 s on 8 vCPUs (AMD EPYC).", "vdW-DF2 single point (101 atoms): 164 s on 16 vCPUs (AMD EPYC)."]}